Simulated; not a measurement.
{"formula": "K3SrMg2Cl9", "space_group": "P-3m1", "property": "relaxed structure and formation energy", "method": {"name": "r²SCAN+rVV10", "program": "dft"}, "notes": ["A learned potential took the relaxation's first steps, and DFT finished it. No distortion of lower symmetry was looked for, except any that an order of spins or orbitals brings, so the crystal may be unstable against one.", "The hull is built from a list of measured and predicted phases of these elements, in the same method. Most of those were relaxed by a learned potential and then loosely by DFT, which in a few left the potential's cell as it was.", "A label such as K1 counts that element's sites, in the structure's order.", "The formation energy is relative to bcc K, fcc Sr (ferromagnetic in r²SCAN+rVV10, unlike the real metal; the moments lower that metal by about 8 meV per Sr atom), hcp Mg and Cl₂ molecules.", "Our list of phases has no other structure of this formula, so none was compared.", "The gap of a halide in r²SCAN+rVV10 is typically 25 to 35% too narrow, by our tests."], "structure": {"cell": {"a": 7.156, "c": 9.301}, "sites": [["K", "1a", 0, 0, 0], ["K", "2d", "1/3", "2/3", 0.2773], ["Sr", "1b", 0, 0, 0.5], ["Mg", "2d", "1/3", "2/3", 0.8435], ["Cl", "3e", 0.5, 0, 0], ["Cl", "6i", 0.1715, 0.8285, 0.695]], "relaxed_in": "r²SCAN+rVV10", "before_relaxation": {"source": "a calculated one from the Alexandria database", "space_group": "P-3m1", "cell": {"a": 7.289, "c": 9.427}, "sites": [["K", "1a", 0, 0, 0], ["K", "2d", "1/3", "2/3", 0.273], ["Sr", "1b", 0, 0, 0.5], ["Mg", "2d", "1/3", "2/3", 0.8404], ["Cl", "3e", 0.5, 0, 0], ["Cl", "6i", 0.1718, 0.8282, 0.6941]]}}, "values": {"formation_energy_eV_per_atom": -2.358, "energy_above_hull_meV_per_atom": 66, "cohesive_energy_eV_per_atom": 3.7, "band_gap_eV": 5.41, "gap_is_direct": false, "least_direct_gap_eV": 5.49, "density_g_per_cm3": 2.3, "volume_Å3_per_atom": 27.5, "magnetic_order": "none", "dimensions_of_bonding": 3, "is_polar": false, "nearest_neighbours_Å": {"Mg–Cl": 2.43, "Sr–Cl": 2.8, "K–Cl": 3.3}, "neighbours": {"K1": "12 Cl (6 at 3.55 and 6 at 3.58 Å) [KCl₁₂ cuboctahedron]", "K2": "9 Cl (3 at 3.30 and 6 at 3.59 Å)", "Sr": "6 Cl at 2.80 Å [SrCl₆ octahedron, angles 82 to 98°]", "Mg": "6 Cl (3 at 2.43 and 3 at 2.53 Å) [MgCl₆ octahedron]", "Cl1": "2 Mg at 2.53 Å (180° apart) and 4 K (2 at 3.30 and 2 at 3.58 Å)", "Cl2": "1 Mg at 2.43 Å, 1 Sr at 2.80 Å and 3 K (1 at 3.55 and 2 at 3.59 Å)"}, "lowest_mixture_of_other_formulas": [{"formula": "KMgCl3", "space_group": "Pnma", "share_of_atoms": 0.611, "formation_energy_eV_per_atom": -2.292, "structure_is_from": "Alexandria"}, {"formula": "KSr2Cl5", "space_group": "P2_1/c", "share_of_atoms": 0.267, "formation_energy_eV_per_atom": -2.785, "structure_is_from": "the Materials Project"}, {"formula": "K4MgCl6", "space_group": "R-3c", "share_of_atoms": 0.122, "formation_energy_eV_per_atom": -2.296, "structure_is_from": "Alexandria"}], "energy_above_that_mixture_meV_per_atom": 66}, "notes_on_the_results": {"notes": ["Through its 6 Cl, Sr shares corners with 6 Mg. Through its 6 Cl, Mg shares corners with 3 Sr and 3 Mg (Mg–Cl–Mg 180°). That count leaves out K.", "No moments survive from a start with parallel spins.", "The band gap is indirect, from A to Γ. The least direct gap lies at Γ."], "on_the_method": {"known_error": "On compounds with a large volume per atom in our tests, it missed measured formation enthalpies by 0.06 eV per atom and volumes by 1.7% on average. Its competing phases and elements may have used any of our builds. Put on one zero, their energies agreed within 0.13 meV per atom in nine of ten, but about one magnetic run in fifty ended in another state."}}, "run_times": {"relaxation_and_ground_state": ["The learned potential PET-MAD, first guess at the structure, which DFT may not use (15 atoms): 12 s on 4 vCPUs (AMD EPYC).", "r²SCAN+rVV10 single point (15 atoms, 36 k-points, spin-polarised): 21 s on 4 vCPUs (Intel Xeon).", "r²SCAN+rVV10 relaxation, 2 runs (15 atoms): 9 s (108 k-points, 2 steps) and 13 s (36 k-points, 6 steps) on 16 vCPUs (Intel Xeon).", "r²SCAN+rVV10 single point with band energies (15 atoms, 36 k-points, bands at 24 k-points): 10 s on 16 vCPUs (Intel Xeon).", "r²SCAN+rVV10 single point with band energies (15 atoms, 36 k-points, bands at 6 k-points): 14 s on 4 vCPUs (Intel Xeon).", "Together these used 12 vCPU-minutes."]}}